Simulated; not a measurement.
{"title": "Ligand's swap with surface hydrogen, on Si(100)-(2×1), with one H on each dimer atom: Hf(NEtMe)₄ swaps NEtMe for the hydrogen of Si–H", "sort": "ligand's swap with surface hydrogen", "process": "Steps of this sort occur in area-selective deposition. These molecules and this surface are one of many combinations that were calculated for comparison, and need not be a working process.", "equation": "Si–H* + Hf(NEtMe)₄ → Si–NEtMe* + HfH(NEtMe)₃", "notation": "A star marks what is bound to the surface. NEtMe is ethylmethylamido.", "surface": "Si(100)-(2×1), with one H on each dimer atom", "molecules": ["Hf(NEtMe)₄, tetrakis(ethylmethylamido)hafnium (TEMAH)"], "series": [{"series": "on several surfaces: Hf(NEtMe)₄ swaps NEtMe for the hydrogen of X–H", "what_changes": "the surface", "here": "Si(100)-(2×1), with one H on each dimer atom"}, {"series": "on Si(100)-(2×1), with one H on each dimer atom: M(NEtMe)₄ swaps NEtMe for the hydrogen of Si–H", "what_changes": "the central atom M", "here": "Hf"}, {"series": "on Si(100)-(2×1), with one H on each dimer atom: HfL₄ swaps L for the hydrogen of Si–H", "what_changes": "the ligand L", "here": "NEtMe"}], "method": {"slab": "The slab was cut from the bulk crystal, with 7 atomic layers and an H-capped back. The lowest 2 layers and their H are held. The cell has r²SCAN+rVV10's own lattice constants. This is the flat monohydride, whereas a wafer that was last cleaned in HF is rougher and richer in H. For this record DFT relaxed all but the 32 held atoms of the slab's 80 (Si₅₆H₂₄), in a periodic cell of 10.87 by 10.87 Å at 90° (1.18 nm²) that is 30 Å high.", "dft": "Plane-wave PAW DFT in our DFT code, with a cutoff of 510 eV (around which the plane waves fade out), a 2×2 mesh of k-points shifted from Γ by 0.5 and 0.5 of a step, Gaussian smearing of 0.01 eV and a dipole correction. Each gas is one molecule in a box, at the same cutoff. Structures were converged on r²SCAN+rVV10's own forces, to 0.03 eV/Å unless a doubt says otherwise, by our optimiser, in which a learned potential only chooses the next point. Each energy is then a single point with a search for lower electronic states, magnetic ones included. The values in HSE06-D3(BJ), rev-vdW-DF2, RPBE and ωB97M-V are such single points on r²SCAN+rVV10's structures, and not those methods' own minima or saddles. RPBE has no dispersion term, so can put a state that dispersion binds, as it does a large adsorbed molecule, far too high.", "search": "Paths were searched with the potential PET-MAD (PET-MAD-S 1.6, learned from r²SCAN without spin), with D3(BJ) added. From 2 choices of reacting atoms it relaxed 224 poses with the bonds half made, tried to climb from 36 of them to saddles, and drove the bonds from 20 other starts, and found 6 paths, repeats included. A second learned potential made 162 further searches for saddles and relaxed 200 poses of the adsorbed gas. 7 of the lowest paths were then tried in DFT. The record gives one that runs downhill from the gas if there is one, and otherwise the lowest, preferring those without side reactions. Each saddle has a negative curvature in DFT, and was followed down on both sides. A lower path, or another reaction altogether, may exist. Any barrier between the gas and the path's start wasn't searched for in DFT.", "zero_point_terms": "They are harmonic, from the vibrations of 18 atoms at and around the reacting bonds, with all the others held. Each is for r²SCAN+rVV10's own states, and needn't suit a method whose value is between others. None is given for a value whose free molecule isn't wholly among those atoms.", "warnings": "The optimiser's points go through the program's interface for dynamics, which can warn of a trajectory's energy whenever the search jumps to an unrelated structure. A real change of electronic state at a given structure shows against its single point, and is then listed as a doubt."}, "known_errors": ["This sort of step hasn't been checked against measurements. Where 17 of our saddles' energies from the gas were set against experiments, mostly for small molecules on silicon and metals, r²SCAN+rVV10 was off by 0.38 eV on average (70% of their mean size), and too low in 16. On the same structures the error was 0.30 eV (55%) in rev-vdW-DF2, 0.28 eV (51%) in RPBE.", "In 97 random steps of this kind, searched with one potential, a second search with twice the tries found a path more than 0.1 eV lower, or one with no barrier, in 16, where barriers averaged 0.9 eV. Three slower ones hadn't ended, and neither search can find a mechanism that wasn't among its routes.", "On our structures, mostly of non-metals, VASP's single points repeated 133 of r²SCAN+rVV10's barriers to 0.008 eV on average (1% of their mean size), and 159 reaction energies to 0.012 eV (1%). A finer k-mesh moved such values by under 0.01 eV on average (under 1%), and by 0.17 eV at most.", "Energies are electronic ones, extrapolated to no smearing, with no zero-point, thermal or entropy terms and no spin–orbit coupling. They hold for this slab and coverage, and the slab's size wasn't varied for this case."], "doubts": ["Some of these results are doubtful; see the notes after them."], "reacting_bonds": {"site_and_mechanism": "at a SiH bonded to three Si", "bonds_to_form": ["Si55–N96", "Hf81–H79"], "bonds_to_break": ["Si55–H79"], "bonds_free_to_break_or_stay": ["Hf81–N96"]}, "outcome": "One saddle was found on the path. The path's largest rise is from the adsorbed complex to the products apart.", "values": [{"quantity": "barrier", "definition": "The energy of the saddle less that of the adsorbed complex. The path itself starts 0.10 eV above the latter, and no barrier between those two was calculated.", "eV": {"r²SCAN+rVV10": 0.96, "HSE06-D3(BJ)": 0.95, "rev-vdW-DF2": 0.92, "RPBE": 1.49, "ωB97M-V": 1.04}, "agreement": "The slab's 4 methods with dispersion span 0.12 eV, or 12% of r²SCAN+rVV10's value.", "zero_point_term_to_add_eV": {"r²SCAN+rVV10": -0.02}}, {"quantity": "saddle's energy from the gas", "definition": "The energy of the saddle less that of the reactants apart. It's negative where the saddle lies below the gas's level.", "eV": {"r²SCAN+rVV10": 0.13, "HSE06-D3(BJ)": -0.06, "rev-vdW-DF2": 0.11, "RPBE": 2.15, "ωB97M-V": 0.03}, "agreement": "The slab's 4 methods with dispersion disagree on the sign, and span 0.19 eV, or 146% of r²SCAN+rVV10's value. RPBE, without dispersion, has the same sign as r²SCAN+rVV10."}, {"quantity": "reverse barrier", "definition": "The energy of the saddle less that of the path's end.", "eV": {"r²SCAN+rVV10": 0.54, "HSE06-D3(BJ)": 0.61, "rev-vdW-DF2": 0.48, "RPBE": 0.17, "ωB97M-V": 0.8}, "agreement": "The slab's 4 methods with dispersion span 0.32 eV, or 59% of r²SCAN+rVV10's value.", "zero_point_term_to_add_eV": {"r²SCAN+rVV10": -0.04}}, {"quantity": "largest rise", "definition": "Each method's own largest rise from one state to a later one, between the reactants and the products, among the states that it calculated. In r²SCAN+rVV10 it's from the adsorbed complex to the products apart.", "eV": {"r²SCAN+rVV10": 1.27, "HSE06-D3(BJ)": 1.34, "rev-vdW-DF2": 1.2, "RPBE": 2.15, "ωB97M-V": 1.32}, "agreement": "The slab's 4 methods with dispersion span 0.14 eV, or 11% of r²SCAN+rVV10's value."}, {"quantity": "adsorption energy", "definition": "The energy of the adsorbed complex less that of the reactants apart. It's negative where the gas binds, before it reacts. Only places near the reacting sites were searched.", "eV": {"r²SCAN+rVV10": -0.83, "HSE06-D3(BJ)": -1.01, "rev-vdW-DF2": -0.81, "RPBE": 0.66, "ωB97M-V": -1.01}, "agreement": "The slab's 4 methods with dispersion agree on the sign, and span 0.20 eV, or 24% of r²SCAN+rVV10's value. RPBE, without dispersion, has the opposite sign to r²SCAN+rVV10."}, {"quantity": "reaction energy", "definition": "The energy of the products apart less that of the reactants apart. It's negative where the step releases energy. The surface after was relaxed from this path's end, and may not be in its lowest form.", "eV": {"r²SCAN+rVV10": 0.43, "HSE06-D3(BJ)": 0.33, "rev-vdW-DF2": 0.4, "RPBE": 0.68, "ωB97M-V": 0.31}, "agreement": "The slab's 4 methods with dispersion agree on the sign, and span 0.12 eV, or 28% of r²SCAN+rVV10's value. RPBE, without dispersion, has the same sign as r²SCAN+rVV10."}, {"quantity": "reaction energy before anything leaves", "definition": "The energy of the path's end less that of the reactants apart.", "eV": {"r²SCAN+rVV10": -0.42, "HSE06-D3(BJ)": -0.67, "rev-vdW-DF2": -0.37, "RPBE": 1.98, "ωB97M-V": -0.77}, "agreement": "The slab's 4 methods with dispersion agree on the sign, and span 0.40 eV, or 95% of r²SCAN+rVV10's value. RPBE, without dispersion, has the opposite sign to r²SCAN+rVV10."}, {"quantity": "desorption energy of what leaves", "definition": "The energy of the products apart less that of the path's end. It includes the surface's relaxation afterwards, and no barrier to it was searched for.", "eV": {"r²SCAN+rVV10": 0.85, "HSE06-D3(BJ)": 1.0, "rev-vdW-DF2": 0.76, "RPBE": -1.3, "ωB97M-V": 1.08}, "agreement": "The slab's 4 methods with dispersion agree on the sign, and span 0.32 eV, or 38% of r²SCAN+rVV10's value. RPBE, without dispersion, has the opposite sign to r²SCAN+rVV10."}], "rate_constants": {"about": "log₁₀ of rates in s⁻¹ over one saddle at one site, by harmonic transition-state theory. Each takes its method's energies, and r²SCAN+rVV10's quantum vibrations of the atoms that the zero-point terms cover, with those under 50 cm⁻¹ raised to that. The spread is that of the methods with dispersion. It isn't the whole error, since tunnelling, other paths, anharmonic motion and the other atoms' entropy are left out. None is given where a barrier is too low for the theory, or from a molecule that the method binds by under 3kT. They haven't been checked against measurements, and aren't rates of growth or etching.", "tables": [{"of": "From the adsorbed complex over the saddle. The molecule can desorb instead, so this doesn't rank gases by how readily they react. The products lie above this saddle, so the whole step can be far slower.", "rates": [{"celsius": 100, "log10_per_second": {"r²SCAN+rVV10": -0.1, "HSE06-D3(BJ)": 0.1, "rev-vdW-DF2": 0.5, "RPBE": null, "ωB97M-V": -1.1}, "spread_in_decades": 1.6}, {"celsius": 200, "log10_per_second": {"r²SCAN+rVV10": 2.6, "HSE06-D3(BJ)": 2.8, "rev-vdW-DF2": 3.1, "RPBE": null, "ωB97M-V": 1.8}, "spread_in_decades": 1.3}, {"celsius": 300, "log10_per_second": {"r²SCAN+rVV10": 4.4, "HSE06-D3(BJ)": 4.5, "rev-vdW-DF2": 4.7, "RPBE": null, "ωB97M-V": 3.7}, "spread_in_decades": 1.0}, {"celsius": 400, "log10_per_second": {"r²SCAN+rVV10": 5.6, "HSE06-D3(BJ)": 5.7, "rev-vdW-DF2": 5.9, "RPBE": null, "ωB97M-V": 5.1}, "spread_in_decades": 0.8}]}, {"of": "Backwards from the path's end over the saddle. The molecule can desorb instead, so this doesn't rank gases by how readily they react.", "rates": [{"celsius": 100, "log10_per_second": {"r²SCAN+rVV10": 6.2, "HSE06-D3(BJ)": 5.4, "rev-vdW-DF2": 7.0, "RPBE": null, "ωB97M-V": 2.8}, "spread_in_decades": 4.2}, {"celsius": 200, "log10_per_second": {"r²SCAN+rVV10": 7.8, "HSE06-D3(BJ)": 7.1, "rev-vdW-DF2": 8.4, "RPBE": null, "ωB97M-V": 5.1}, "spread_in_decades": 3.3}, {"celsius": 300, "log10_per_second": {"r²SCAN+rVV10": 8.8, "HSE06-D3(BJ)": 8.2, "rev-vdW-DF2": 9.3, "RPBE": null, "ωB97M-V": 6.5}, "spread_in_decades": 2.8}, {"celsius": 400, "log10_per_second": {"r²SCAN+rVV10": 9.5, "HSE06-D3(BJ)": 9.0, "rev-vdW-DF2": 9.9, "RPBE": null, "ωB97M-V": 7.6}, "spread_in_decades": 2.3}]}]}, "notes": ["A separate search over sites and conformers found no product of this equation alone that lies more than 0.05 eV below this path's."], "states": {"about": "All of these are r²SCAN+rVV10's, unless a key names another method. An atom's number is its place in the cell, and a bonded neighbour is any atom within about 1.3 times the sum of the covalent radii, which at a saddle can be a mere contact. Energies count from the surface before the step, with any arriving gas far away. An imaginary wavenumber is from DFT's curvature along a direction that the optimiser's model gave, so its size is a lower limit. Stiff vibrations are the harmonic ones above 1300 cm⁻¹, of the atoms around the reacting bonds alone. Bader's charges are left out where their basins were doubtful, and on a slab with covalent bonds between like atoms, where their signs can mislead. Löwdin's are on another scale, and are too positive by the electrons that their orbitals miss, as their mean shows. A slab's gap and edges are those of the whole thin slab at its k-points, surface states and underside included, so they aren't the material's own. Those points omit Γ, so they can overstate even the slab's gap, and serve only to compare states. Where a molecule has no bound empty level, its LUMO is a state of its box. The dipole is the whole cell's, and is positive where its positive end is on top.", "in_order": [{"state": "the surface before the step", "is": "a minimum", "lengths_Å": {"Si55–H79": 1.49}, "stiff_vibrations_per_cm": [2154, 2161], "bonded_neighbours_Å": {"Si55": "H79 1.49, Si42 2.36, Si47 2.36, Si54 2.41", "H79": "Si55 1.49"}, "loewdin_charges_e": {"Si55": 0.15, "H79": -0.04, "mean of all atoms": 0.04}, "gap_eV": {"r²SCAN+rVV10": 1.69, "HSE06-D3(BJ)": 2.12}, "band_edges_from_the_vacuum_eV": {"r²SCAN+rVV10": {"highest_filled": -5.24, "lowest_empty": -3.56}, "HSE06-D3(BJ)": {"highest_filled": -5.49, "lowest_empty": -3.37}}, "dipole_e_Å": 0.04}, {"state": "the arriving gas", "is": "a molecule of HfC₁₂H₃₂N₄", "lengths_Å": {"Hf81–N96": 2.03}, "bonded_neighbours_Å": {"Hf81": "N96 2.03, N84 2.04, N120 2.05, N108 2.05", "N96": "C95 1.45, C97 1.45, Hf81 2.03"}, "loewdin_charges_e": {"Hf81": 1.3, "N96": -0.44, "mean of all atoms": 0.03}, "homo_lumo_gap_eV": {"r²SCAN+rVV10": 4.32, "HSE06-D3(BJ)": 4.77}}, {"state": "the adsorbed complex", "is": "a minimum off the path, the lowest that was found with the gas whole, which may lie at another site", "energy_eV": -0.83, "lengths_Å": {"Hf81–N96": 2.04, "H89–Si50": 3.08, "N84–H79": 2.68}, "bonded_neighbours_Å": {"Si50": "H74 1.49, Si41 2.35, Si42 2.36, Si53 2.40", "H79": "Si55 1.49", "Hf81": "N108 2.04, N84 2.04, N96 2.04, N120 2.04, C109 2.83", "N84": "C85 1.45, C83 1.45, Hf81 2.04", "H89": "C83 1.10", "N96": "C95 1.45, C97 1.45, Hf81 2.04"}, "loewdin_charges_e": {"Si50": 0.14, "H79": -0.06, "Hf81": 1.28, "N84": -0.43, "H89": 0.14, "N96": -0.44, "mean of all atoms": 0.03}, "gap_eV": {"r²SCAN+rVV10": 1.35, "HSE06-D3(BJ)": 2.09}, "dipole_e_Å": 0.19}, {"state": "the path's start", "is": "a minimum", "energy_eV": -0.73, "lengths_Å": {"Si55–N96": 3.86, "Hf81–H79": 3.22, "Si55–H79": 1.5, "Hf81–N96": 2.03}}, {"state": "the saddle", "is": "a saddle", "energy_eV": 0.13, "lengths_Å": {"Si55–N96": 2.42, "Hf81–H79": 2.28, "Si55–H79": 1.53, "Hf81–N96": 2.14}, "angles_deg": {"H79–Si55–N96": 71, "Hf81–N96–Si55": 94, "Si55–H79–Hf81": 121, "N96–Hf81–H79": 66}, "imaginary_wavenumber_per_cm": 104, "bonded_neighbours_Å": {"Si55": "H79 1.53, Si54 2.43, Si42 2.44, Si47 2.45, Hf81 3.35", "H79": "Si55 1.53, Hf81 2.28", "Hf81": "N108 2.03, N84 2.04, N120 2.04, N96 2.14, H79 2.28, Si55 3.35", "N96": "C97 1.45, C95 1.47, Hf81 2.14"}, "loewdin_charges_e": {"Si55": 0.27, "H79": -0.13, "Hf81": 1.26, "N96": -0.42, "mean of all atoms": 0.03}, "gap_eV": {"r²SCAN+rVV10": 1.51, "HSE06-D3(BJ)": 1.96}, "dipole_e_Å": 0.53}, {"state": "the path's end", "is": "a minimum", "energy_eV": -0.42, "lengths_Å": {"Si55–N96": 1.81, "Hf81–H79": 1.91, "Si55–H79": 2.57, "Hf81–N96": 2.71}, "bonded_neighbours_Å": {"Si55": "N96 1.81, Si47 2.37, Si54 2.40, Si42 2.40", "H79": "Hf81 1.91", "Hf81": "H79 1.91, N84 2.03, N108 2.04, N120 2.05, N96 2.71, C109 2.87", "N96": "C97 1.48, C95 1.49, Si55 1.81, Hf81 2.71"}, "loewdin_charges_e": {"Si55": 0.46, "H79": -0.31, "Hf81": 1.2, "N96": -0.44, "mean of all atoms": 0.03}, "gap_eV": {"r²SCAN+rVV10": 1.47, "HSE06-D3(BJ)": 2.11}, "dipole_e_Å": 0.41}, {"state": "the surface after the step", "is": "a minimum", "lengths_Å": {"Si55–N96": 1.73}, "bonded_neighbours_Å": {"Si55": "N96 1.73, Si47 2.36, Si42 2.38, Si54 2.41", "N96": "C97 1.46, C95 1.46, Si55 1.73"}, "loewdin_charges_e": {"Si55": 0.5, "N96": -0.45, "mean of all atoms": 0.04}, "gap_eV": {"r²SCAN+rVV10": 1.59, "HSE06-D3(BJ)": 2.05}, "band_edges_from_the_vacuum_eV": {"r²SCAN+rVV10": {"highest_filled": -4.86, "lowest_empty": -3.27}, "HSE06-D3(BJ)": {"highest_filled": -5.14, "lowest_empty": -3.1}}, "dipole_e_Å": 0.24}, {"state": "the leaving gas", "is": "a molecule of HfC₉H₂₅N₃", "lengths_Å": {"Hf81–H79": 1.88}, "stiff_vibrations_per_cm": [1613], "bonded_neighbours_Å": {"H79": "Hf81 1.88", "Hf81": "H79 1.88, N120 2.01, N108 2.03, N84 2.03"}, "loewdin_charges_e": {"H79": -0.37, "Hf81": 1.22, "mean of all atoms": 0.03}, "homo_lumo_gap_eV": {"r²SCAN+rVV10": 4.42, "HSE06-D3(BJ)": 5.1}}]}, "structures": {"about": "Positions in Å of the reacting groups and the atoms that hold them, with the vacuum along +z. The slab is periodic in its plane, so two bonded atoms may be printed a cell apart. The minima and saddles are r²SCAN+rVV10's.", "the path's start": "Si42 6.87 9.44 13.75; Si47 9.59 12.15 13.73; Si54 10.37 8.67 14.95; Si55 8.67 10.37 14.96; H79 8.34 10.77 16.36; Hf81 8.83 11.12 19.53; C82 8.63 9.86 23.42; C83 7.74 10.10 22.20; N84 8.09 11.28 21.43; C85 7.82 12.52 22.14; H86 9.68 9.79 23.12; H87 8.54 10.67 24.15; H88 8.35 8.93 23.92; H89 6.69 10.17 22.53; H90 7.80 9.23 21.54; H91 7.98 13.38 21.48; H92 6.78 12.56 22.48; H93 8.46 12.66 23.02; C94 5.21 9.32 19.04; C95 6.29 10.15 18.35; N96 7.65 9.73 18.62; C97 8.00 8.43 18.09; H98 5.33 9.38 20.13; H99 5.27 8.27 18.75; H100 4.22 9.68 18.77; H101 6.10 10.16 17.26; H102 6.18 11.20 18.67; H103 7.35 7.63 18.46; H104 9.03 8.19 18.35; H105 7.93 8.41 16.99; C106 7.01 14.67 18.41; C107 7.94 13.66 17.74; N108 8.80 12.96 18.68; C109 9.83 13.79 19.27; H110 7.57 15.45 18.93; H111 6.37 14.17 19.13; H112 6.38 15.17 17.67; H113 7.34 12.92 17.20; H114 8.56 14.17 16.98; H115 10.42 13.21 19.99; H116 9.42 14.65 19.83; H117 10.53 14.18 18.52; C118 12.94 11.46 19.59; C119 11.82 10.82 18.76; N120 10.70 10.32 19.54; C121 11.03 9.17 20.35; H122 13.72 11.85 18.94; H123 13.40 10.74 20.27; H124 12.55 12.29 20.19; H125 12.25 10.00 18.16; H126 11.45 11.56 18.05; H127 11.73 9.40 21.17; H128 11.48 8.37 19.75; H129 10.13 8.76 20.82", "the saddle": "Si42 6.87 9.48 13.88; Si47 9.55 12.05 13.72; Si54 10.39 8.67 15.04; Si55 8.68 10.36 15.26; H79 8.94 11.42 16.34; Hf81 8.84 10.90 18.56; C82 8.75 9.39 22.27; C83 7.85 9.46 21.03; N84 7.88 10.75 20.35; C85 7.21 11.79 21.11; H86 9.78 9.65 22.00; H87 8.42 10.08 23.05; H88 8.74 8.38 22.69; H89 6.82 9.21 21.32; H90 8.16 8.68 20.33; H91 7.22 12.72 20.55; H92 6.16 11.52 21.30; H93 7.69 11.97 22.08; C94 5.27 9.90 18.29; C95 6.30 10.30 17.25; N96 7.62 9.66 17.32; C97 7.69 8.25 17.67; H98 5.66 10.02 19.30; H99 4.95 8.86 18.16; H100 4.39 10.53 18.18; H101 5.85 10.18 16.25; H102 6.47 11.39 17.33; H103 6.94 7.94 18.41; H104 8.68 8.03 18.09; H105 7.59 7.59 16.81; C106 7.09 14.62 18.35; C107 8.23 13.91 17.61; N108 8.91 12.92 18.42; C109 9.81 13.50 19.40; H110 7.46 15.12 19.25; H111 6.32 13.90 18.65; H112 6.62 15.37 17.71; H113 7.82 13.42 16.71; H114 8.95 14.65 17.25; H115 10.25 12.71 20.02; H116 9.30 14.19 20.08; H117 10.64 14.04 18.91; C118 12.75 11.18 19.63; C119 11.84 10.77 18.47; N120 10.66 10.01 18.85; C121 11.00 8.73 19.42; H122 13.52 11.87 19.27; H123 13.26 10.32 20.06; H124 12.19 11.68 20.42; H125 12.42 10.18 17.75; H126 11.52 11.68 17.93; H127 11.56 8.83 20.36; H128 11.63 8.14 18.73; H129 10.11 8.14 19.64", "the path's end": "Si42 6.91 9.47 13.77; Si47 9.59 12.14 13.77; Si54 10.42 8.62 14.93; Si55 8.75 10.33 15.06; H79 10.88 10.79 16.42; Hf81 10.42 11.62 18.08; C82 11.65 8.50 20.55; C83 10.74 8.92 19.40; N84 10.13 10.23 19.54; C85 9.30 10.35 20.72; H86 12.42 9.26 20.73; H87 11.09 8.36 21.47; H88 12.14 7.56 20.31; H89 9.95 8.15 19.29; H90 11.30 8.90 18.46; H91 8.75 11.30 20.70; H92 8.55 9.54 20.77; H93 9.87 10.33 21.65; C94 6.42 11.59 18.22; C95 7.00 11.43 16.82; N96 8.26 10.65 16.77; C97 8.06 9.35 17.45; H98 7.19 11.94 18.91; H99 6.00 10.65 18.59; H100 5.62 12.32 18.19; H101 6.23 10.96 16.18; H102 7.21 12.42 16.39; H103 7.91 9.50 18.52; H104 8.94 8.72 17.33; H105 7.19 8.81 17.05; C106 7.52 14.95 18.53; C107 8.75 14.39 17.82; N108 9.43 13.34 18.55; C109 9.82 13.76 19.89; H110 7.80 15.53 19.41; H111 6.85 14.15 18.85; H112 6.96 15.61 17.87; H113 8.47 14.02 16.84; H114 9.46 15.23 17.64; H115 10.49 13.02 20.34; H116 8.96 13.87 20.56; H117 10.36 14.71 19.87; C118 13.63 14.12 19.50; C119 12.89 13.54 18.29; N120 12.35 12.21 18.48; C121 13.37 11.26 18.87; H122 13.93 15.15 19.30; H123 14.53 13.55 19.73; H124 12.99 14.11 20.38; H125 13.58 13.55 17.43; H126 12.07 14.22 18.03; H127 13.66 11.36 19.93; H128 14.28 11.39 18.27; H129 13.03 10.23 18.73"}, "notes_on_the_results": {"doubts": ["In the saddle the molecule comes within 2.5 Å of its periodic image, so the values are those of a crowded layer."]}, "run_times": ["search for the step's paths with the learned potential PET-MAD and D3(BJ) (129 atoms): 4,879 s on 16 vCPUs (AMD EPYC).", "first guesses at the step's saddles with the learned potential PET-MAD and D3(BJ) (129 atoms): 452 s on 16 vCPUs (Intel Xeon).", "searches for saddles and their ends with a learned potential, and not DFT, 3 runs (129 atoms): 21 to 718 s each on one shared H100.", "turning groups about their bonds, with no energies: 2 s on 4 vCPUs (AMD EPYC).", "relaxations with a learned potential, and not DFT, 2 runs (91 to 129 atoms): 25 to 32 s each on one shared H100.", "checks of the proposed structures with the learned potential PET-MAD and D3(BJ), 2 runs (129 atoms): 235 to 749 s each on 8 vCPUs (AMD EPYC).", "r²SCAN+rVV10 relaxation in our DFT code, with the learned potential PET-MAD choosing the steps, 10 runs (80 to 129 atoms): 33 to 121 s each on 16 vCPUs (AMD EPYC).", "r²SCAN+rVV10 single point in our DFT code, with a search for lower electronic states, 13 runs (80 to 129 atoms): 61 to 174 s each on 16 vCPUs (AMD EPYC, Intel Xeon).", "r²SCAN+rVV10 relaxation of a molecule in our DFT code, with the learned potential PET-MAD choosing the steps, 2 runs (38 to 49 atoms): 59 to 167 s each on 16 vCPUs (AMD EPYC).", "r²SCAN+rVV10 single point of a molecule in our DFT code, with a search for lower electronic states, 2 runs (38 to 49 atoms): 69 to 77 s each on 16 vCPUs (AMD EPYC).", "r²SCAN+rVV10 search for saddles and their ends in our DFT code, with the learned potential PET-MAD choosing the steps (129 atoms): 2,637 s on 16 vCPUs (AMD EPYC).", "search for the lowest product with the learned potential PET-MAD and D3(BJ) (129 atoms): 1,085 s on 16 vCPUs (AMD EPYC).", "rev-vdW-DF2 single point of a molecule in our DFT code, with a search for lower electronic states, 2 runs (38 to 49 atoms): 46 to 48 s each on 16 vCPUs (AMD EPYC).", "RPBE single point of a molecule in our DFT code, with a search for lower electronic states, 2 runs (38 to 49 atoms): 21 to 44 s each on 16 vCPUs (AMD EPYC).", "HSE06-D3(BJ) single point of a molecule in our DFT code, with a search for lower electronic states, 2 runs (38 to 49 atoms): 11 to 12 s each on one H200.", "ωB97M-V single point of a molecule in our DFT code, with a search for lower electronic states, 2 runs (38 to 49 atoms): 19 to 27 s each on one H200.", "rev-vdW-DF2 single point in our DFT code, with a search for lower electronic states (80 atoms): 32 s on 16 vCPUs (AMD EPYC).", "RPBE single point in our DFT code, with a search for lower electronic states (80 atoms): 24 s on 16 vCPUs (AMD EPYC).", "HSE06-D3(BJ) single point in our DFT code, with a search for lower electronic states (80 atoms): 20 s on one H200.", "ωB97M-V single point in our DFT code, with a search for lower electronic states (80 atoms): 43 s on one H200.", "rev-vdW-DF2 single points on 4 structures in our DFT code, with a search for lower electronic states (129 atoms): 328 s on 16 vCPUs (AMD EPYC).", "RPBE single points on 4 structures in our DFT code, with a search for lower electronic states (129 atoms): 287 s on 16 vCPUs (AMD EPYC).", "HSE06-D3(BJ) single points on 4 structures in our DFT code, with a search for lower electronic states (129 atoms): 57 s on one H200.", "ωB97M-V single points on 4 structures in our DFT code, with a search for lower electronic states (129 atoms): 164 s on one H200.", "r²SCAN+rVV10 force constants by finite differences in our DFT code, 7 runs (38 to 129 atoms): 232 to 1,436 s each on 16 vCPUs (AMD EPYC)."]}